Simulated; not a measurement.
{"formula": "Sc4Mg3Fe", "space_group": "P4/mmm", "property": "relaxed structure and formation energy", "method": {"name": "r²SCAN", "program": "dft", "known_error": "On magnetic metals in our tests, it missed measured formation enthalpies by 0.08 eV per atom and volumes by 2% on average. Its competing phases and elements may have used any of our builds. Put on one zero, their energies agreed within 0.13 meV per atom in nine of ten, but about one magnetic run in fifty ended in another state."}, "notes": ["A learned potential took the relaxation's first steps, and DFT finished it. No distortion of lower symmetry was looked for, except any that an order of spins or orbitals brings, so the crystal may be unstable against one.", "The hull is built from a list of measured and predicted phases of these elements, in the same method. Most of those were relaxed by a learned potential and then loosely by DFT, which in a few left the potential's cell as it was.", "In our tests the cohesive energies of 22 transition metals missed by 0.4 eV per atom on average, and a compound carries its elements' errors in proportion.", "The states at the Fermi level are averaged over about 0.1 eV.", "A label such as Sc1 counts that element's sites, in the structure's order.", "The formation energy is relative to hcp Sc (ferromagnetic in r²SCAN, unlike the real metal; the moments lower that metal by about 40 meV per Sc atom), hcp Mg and ferromagnetic bcc Fe.", "Our list of phases has no other structure of this formula, so none was compared.", "r²SCAN puts the magnetic metals Cr, Fe and Co too low in energy beside many of their compounds, so one that has been made can seem unstable, most of all where that element is among its competing phases. In our tests, the formation energies of CoSb, Co₂P, Zr₂Co, HfCo₂, FeGe, FeSi and Cr₃Si lay about 0.1 to 0.2 eV per atom above measured ones, but those of Pt's alloys with Cr or Fe (CrPt₃, FePt, FePt₃ and Fe₃Pt) lay about as far below.", "r²SCAN can give a metal moments that are too large, or that the real one lacks, and can choose the wrong order."], "caution": "Some of these results are doubtful; see the notes after them.", "structure": {"cell": {"a": 3.25, "c": 16.458}, "sites": [["Sc", "2g", 0, 0, 0.1354], ["Sc", "2g", 0, 0, 0.4079], ["Mg", "1c", 0.5, 0.5, 0], ["Mg", "2h", 0.5, 0.5, 0.2687], ["Fe", "1d", 0.5, 0.5, 0.5]], "relaxed_in": "r²SCAN", "before_relaxation": {"source": "a calculated one from the Alexandria database", "space_group": "P4/mmm", "cell": {"a": 3.188, "c": 16.759}, "sites": [["Sc", "2g", 0, 0, 0.1359], ["Sc", "2g", 0, 0, 0.4116], ["Mg", "1c", 0.5, 0.5, 0], ["Mg", "2h", 0.5, 0.5, 0.2693], ["Fe", "1d", 0.5, 0.5, 0.5]]}}, "values": {"formation_energy_eV_per_atom": -0.025, "energy_above_hull_meV_per_atom": 37, "cohesive_energy_eV_per_atom": 3.26, "band_gap_eV": 0.0, "states_at_fermi_level_per_eV_per_atom": 0.76, "unenhanced_sommerfeld_coefficient_mJ_per_K2_per_mol_of_atoms": 1.8, "density_g_per_cm3": 2.95, "volume_Å3_per_atom": 21.73, "magnetic_order": "antiferromagnetic", "kind_of_order_is_decided_in_this_method": false, "net_moment_μB_per_formula_unit": 0.0, "dimensions_of_bonding": 3, "is_polar": false, "nearest_neighbours_Å": {"Sc–Fe": 2.75, "Sc–Mg": 3.18}, "neighbours": {"Sc1": "8 Mg (4 at 3.18 and 4 at 3.20 Å) and 4 Sc at 3.25 Å [cuboctahedron]", "Sc2": "4 Fe at 2.75 Å, 5 Sc (1 at 3.03 and 4 at 3.25 Å) and 4 Mg at 3.24 Å", "Mg1": "8 Sc at 3.20 Å and 4 Mg at 3.25 Å [cuboctahedron]", "Mg2": "8 Sc (4 at 3.18 and 4 at 3.24 Å) and 4 Mg at 3.25 Å [cuboctahedron]", "Fe": "8 Sc at 2.75 Å [cube]"}, "shortest_distances_of_other_pairs_Å": {"Fe–Fe": 3.25, "Mg–Fe": 3.81}, "lowest_mixture_of_other_formulas": [{"formula": "Sc4Mg3", "space_group": "I4/mmm", "share_of_atoms": 0.438, "formation_energy_eV_per_atom": -0.036, "structure_is_from": "Alexandria"}, {"formula": "ScMg", "space_group": "Pm-3m", "share_of_atoms": 0.375, "formation_energy_eV_per_atom": -0.039, "structure_is_from": "the Materials Project"}, {"formula": "ScFe2", "space_group": "Fd-3m", "share_of_atoms": 0.188, "formation_energy_eV_per_atom": -0.164, "structure_is_from": "the Materials Project"}], "energy_above_that_mixture_meV_per_atom": 37}, "notes_on_the_results": {"notes": ["The relaxed crystal is itself among the listed phases, one from Alexandria.", "The magnetic order is undecided, since the lowest states are too close to rank with confidence."]}, "run_times": {"relaxation_and_ground_state": ["The learned potential PET-OMat, first guess at the structure, which DFT may not use (8 atoms): 6 s on 4 vCPUs (AMD EPYC).", "r²SCAN single point, 6 runs (8 atoms): from 9 s (288 k-points, light settings) to 39 s (484 k-points, spin-polarised) on 4 vCPUs (AMD EPYC), summing to 2.3 min.", "r²SCAN single point, 15 runs (spin-polarised): from 14 s (16 atoms, 144 k-points, light settings) to 57 s (32 atoms, 100 k-points, light settings) on 16 vCPUs (AMD EPYC), summing to 6.1 min.", "r²SCAN relaxation, 7 runs (spin-polarised): from 7 s (8 atoms, 256 k-points, 2 steps) to 54 s (32 atoms, 56 k-points, 6 steps) on 16 vCPUs (AMD EPYC), summing to 2.8 min.", "r²SCAN single point, 2 runs (8 atoms, 288 k-points, spin-polarised, light settings): 57 to 74 s each on 4 vCPUs (AMD EPYC).", "r²SCAN single point with band energies (16 atoms, 242 k-points, bands at 108 k-points, spin-polarised): 35 s on 16 vCPUs (AMD EPYC).", "Together these used 2.8 vCPU-hours."]}}